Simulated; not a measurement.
{"formula": "Zn4TeSe3", "space_group": "R3m", "property": "surface energy and band edges", "of": {"face": "(1 0 -1 10)", "terminations": ["Se, with Se at 0.14 Å and Zn at 0.37 Å beneath it as cut", "Zn, with Zn at 0.15 Å and TeSe at 0.36 Å beneath it as cut"]}, "method": {"name": "r²SCAN+rVV10 on a slab", "program": "dft"}, "notes": ["The cut breaks 5.5 Zn–Se (2.45 to 2.47 Å) and 2.8 Zn–Te (2.56 to 2.63 Å) bonds per nm², for the two new faces together.", "The slab's two sides differ, so its energy and stress are their means, and any pair of numbers is in the order of the terminations.", "The slab is bare and stoichiometric. A learned potential (PET-OMat) chose its cut.", "The values leave out spin–orbit coupling.", "The remaining notes are on the crystal's structure and ground state.", "Without spin–orbit coupling, a narrow gap in r²SCAN+rVV10 of a compound of Sb, Te, Hg or Tl can be too wide as well as too narrow.", "With spin–orbit coupling a gap in r²SCAN+rVV10 is usually too narrow, so it needn't be nearer the real one than the gap without."], "caution": "Some of these results are doubtful; see the notes after them.", "values": {"mean_surface_energy_J_per_m2": null, "ionisation_energy_eV": null, "electron_affinity_eV": null}, "structure": {"cell": {"a": 4.07, "c": 39.843}, "sites": [["Zn", "3a", 0, 0, 0], ["Zn", "3a", 0, 0, 0.2418], ["Zn", "3a", 0, 0, 0.4943], ["Zn", "3a", 0, 0, 0.7469], ["Te", "3a", 0, 0, 0.3077], ["Se", "3a", 0, 0, 0.061], ["Se", "3a", 0, 0, 0.5557], ["Se", "3a", 0, 0, 0.8083]], "relaxed_in": "r²SCAN+rVV10", "starting_structure": "a calculated one from the Alexandria database", "slab": {"atoms": 48, "thickness_A": 15.8, "surface_cell": {"a": 4.07, "b": 17.73, "gamma": 90.0}}}, "ground_state": {"method": "r²SCAN+rVV10", "program": "dft", "energy_above_hull_meV_per_atom": 23, "magnetic_order": "none"}, "notes_on_the_results": {"notes": ["As cut, the slab seems to have an electric field inside, from a polar cut or from charge that passes between its sides, and it wasn't relaxed. Another termination of this face needn't have one. Such a field tilts a slab's levels, and makes its energy depend on its thickness. So its figures are unreliable, and none is given as a value."], "on_the_method": {"known_error": "None applies, since it gives no value."}}, "run_times": {"this_property": ["The learned potential PET-OMat, first guess at the structure, which DFT may not use (8 atoms): 8 s on 4 vCPUs (AMD EPYC).", "The learned potential PET-OMat, screening and relaxations of candidate slabs, 4 runs (at most 128 atoms): from 53 s (1 face) to 3.3 min (13 faces) on 16 vCPUs (AMD EPYC), summing to 6.6 min.", "r²SCAN+rVV10 relaxation in a fixed cell, 2 runs (48 atoms, cell with vacuum, 4 steps): 4 s (6 k-points) and 5 s (4 k-points) on one H100 GPU.", "r²SCAN+rVV10 relaxation in a fixed cell, 2 runs (72 atoms, cell with vacuum): 59 s (4 k-points, 4 steps) and 96 s (6 k-points, 5 steps) on 16 vCPUs (AMD EPYC).", "r²SCAN+rVV10 single point, 6 runs: from 10 s (8 atoms, 72 k-points) to 87 s (48 atoms, 6 k-points, cell with vacuum) on 4 vCPUs, summing to 3.1 min.", "r²SCAN+rVV10 single point, 15 runs: from 18 s (48 atoms, 3 k-points, cell with vacuum) to 6.2 min (72 atoms, 40 k-points, cell with vacuum) on 16 vCPUs, summing to 29 min.", "r²SCAN+rVV10 single point with band energies, 2 runs (72 atoms, cell with vacuum): 2.2 min (5 k-points, bands at 15 k-points) and 2.7 min (6 k-points, bands at 17 k-points) on 16 vCPUs (AMD EPYC).", "r²SCAN+rVV10 single point with band energies, 2 runs (8 atoms, bands at 1 k-point): 9 s (49 k-points) and 10 s (100 k-points) on 4 vCPUs (AMD EPYC).", "HSE06 single point (8 atoms, 100 k-points): 15 s on 16 vCPUs (AMD EPYC).", "HSE06 single point, 2 runs (48 atoms, cell with vacuum): 8.2 min (2 k-points) and 20 min (3 k-points) on 16 vCPUs (AMD EPYC).", "Together these used 19 vCPU-hours and 9 s of an H100.", "These runs were for 6 cuts of its faces together."]}}